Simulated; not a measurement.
{"formula": "Ba2LaF7", "space_group": "P2_1/c", "property": "relaxed structure and formation energy", "method": {"name": "r²SCAN", "program": "dft", "known_error": "On oxides and halides in our tests, it missed measured formation enthalpies by 0.07 eV per atom and volumes by 1% on average. Its competing phases and elements may have used any of our builds. Put on one zero, their energies agreed within 0.13 meV per atom in nine of ten, but about one magnetic run in fifty ended in another state."}, "notes": ["The hull is built from a list of measured and predicted phases of these elements, in the same method. Most of those were relaxed by a learned potential and then loosely by DFT, which in a few left the potential's cell as it was.", "A label such as Ba1 counts that element's sites, in the structure's order.", "The formation energy is relative to bcc Ba, double hcp La and F₂ molecules.", "The gap of a halide in r²SCAN is typically 25 to 35% too narrow, by our tests."], "caution": "Some of these results are doubtful; see the notes after them.", "values": {"formation_energy_eV_per_atom": -4.3, "energy_above_hull_meV_per_atom": 25, "cohesive_energy_eV_per_atom": 5.72, "band_gap_eV": 6.95, "gap_is_direct": true, "least_direct_gap_eV": 6.95, "density_g_per_cm3": 5.52, "volume_Å3_per_atom": 16.46, "magnetic_order": "none", "dimensions_of_bonding": 3, "is_polar": false, "nearest_neighbours_Å": {"La–F": 2.38, "Ba–F": 2.59}, "neighbours": {"Ba1": "10 F at 2.59 to 3.29 Å [1 more F at 3.84 Å]", "Ba2": "10 F at 2.61 to 3.00 Å", "La": "9 F (8 at 2.38 to 2.64 and 1 at 3.24 Å)", "F1, F2, F3, F6 and F7": "1 La at 2.38 to 2.47 Å and 3 Ba at 2.61 to 2.96 Å", "F4": "1 La at 2.39 Å and 3 Ba (1 at 2.59, 1 at 2.91 and 1 at 3.00 Å)", "F5": "3 La (1 at 2.54, 1 at 2.64 and 1 at 3.24 Å) and 2 Ba at 2.94 and 3.29 Å"}, "shortest_distances_of_other_pairs_Å": {"Ba–La": 3.99}, "lowest_mixture_of_other_formulas": [{"formula": "Ba4La3F17", "space_group": "P1", "share_of_atoms": 0.8, "formation_energy_eV_per_atom": -4.361, "structure_is_by_analogy": true}, {"formula": "BaF2", "space_group": "Fm-3m", "share_of_atoms": 0.2, "formation_energy_eV_per_atom": -4.183, "structure_is_from": "the Materials Project"}], "energy_above_that_mixture_meV_per_atom": 25}, "structure": {"cell": {"a": 5.538, "b": 13.332, "c": 8.917, "beta": 90.87}, "sites": [["Ba", "4e", 0.248, 0.0817, 0.3697], ["Ba", "4e", 0.2404, 0.7365, 0.3908], ["La", "4e", 0.2723, 0.0908, 0.8565], ["F", "4e", 0.0155, 0.2628, 0.3598], ["F", "4e", 0.0102, 0.093, 0.63], ["F", "4e", 0.248, 0.5708, 0.2349], ["F", "4e", 0.2506, 0.1596, 0.1033], ["F", "4e", 0.2829, 0.546, 0.5548], ["F", "4e", 0.5053, 0.0933, 0.6267], ["F", "4e", 0.499, 0.7578, 0.1421]], "relaxed_in": "r²SCAN", "before_relaxation": {"source": "a guess, made by putting other elements into another crystal's structure, and relaxing or resizing it with learned potentials", "space_group": "P2_1/c", "cell": {"a": 5.855, "b": 13.196, "c": 8.887, "beta": 90.75}, "sites": [["Ba", "4e", 0.24, 0.0699, 0.3386], ["Ba", "4e", 0.2442, 0.7332, 0.4253], ["La", "4e", 0.2785, 0.1132, 0.8178], ["F", "4e", 0.0104, 0.2498, 0.3294], ["F", "4e", 0.0157, 0.0994, 0.6021], ["F", "4e", 0.1919, 0.5582, 0.2855], ["F", "4e", 0.2596, 0.1631, 0.0698], ["F", "4e", 0.338, 0.5644, 0.6107], ["F", "4e", 0.4969, 0.0971, 0.591], ["F", "4e", 0.4969, 0.7359, 0.1746]]}}, "notes_on_the_results": {"notes": ["DFT reaches this structure both by itself and after a learned potential has taken the relaxation's first steps. No distortion of lower symmetry was looked for, except any that an order of spins or orbitals brings, so the crystal may be unstable against one.", "The crystal's relaxation moved far from the starting structure.", "Through its 10 F, each Ba shares faces with 2 Ba and 2 La, edges with 5 Ba and 3 La, and corners with 3 Ba. Through its 9 F, La shares faces with 4 Ba, edges with 6 Ba and 2 La, and corners with 2 La.", "No moments survive from a start with parallel spins.", "The band gap is direct, at Γ."]}, "run_times": {"relaxation_and_ground_state": ["The learned potential PET-MAD, first guess at the structure, which DFT may not use (40 atoms): 17 s on 4 vCPUs (AMD EPYC).", "r²SCAN single point, 3 runs (40 atoms): from 16 s (16 k-points, spin-polarised) to 25 s (60 k-points) on 16 vCPUs (AMD EPYC), summing to 57 s.", "r²SCAN relaxation, 2 runs (40 atoms): 18 s (16 k-points, 5 steps) and 23 s (12 k-points, 7 steps) on 16 vCPUs (AMD EPYC).", "r²SCAN single point with band energies, 2 runs (40 atoms, 16 k-points): 12 s (bands at 5 k-points) and 38 s (bands at 56 k-points) on 16 vCPUs (AMD EPYC).", "Together these used 41 vCPU-minutes."]}}